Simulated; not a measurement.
{"material": "amorphous Ta₀.₆Y₀.₄O₂.₁ on GaN", "family": "amorphous insulators on GaN and silicon carbide", "design": {"channel": "GaN", "host": "Ta", "guest": "Y", "share": 0.4, "nitrogen": 0}, "what": "one periodic stack of amorphous Ta₀.₆Y₀.₄O₂.₁ and GaN(0001), with two interfaces", "formula": "Ga120Ta19Y13H18N120O76", "method": "Quenched from the melt with the learned potential PET-MAD, and partly relaxed in r²SCAN with the channel's inner planes held. The barriers use this stack's line-up, HSE06 edges for the channel, and dielectric-dependent PBE0 edges for the vibrating glass. The channel is two mirrored halves, whose backs are capped with hydrogen and face each other across a gap.", "check_against_measurements": {"summary": "Barriers for holes were compared with 18 photoemission values from three groups, mostly of simple oxides on GaN. A change of insulator within one group's values was 0.63 eV off, against 1.03 eV for predicting no change, but among the metal oxides alone it was hardly better than predicting no change. Barriers for electrons failed the same check (1.6 eV off, no better than no change), and oxynitrides, the interface's own dipole and the other properties are unchecked.", "properties": {"barrier for holes": {"bar": "missed, with an error in a change of 0.63 eV, where 0.5 was allowed and predicting no change gives 1.03", "least_change_taken_as_resolved": "0.65 eV"}}, "failed": {"barrier for electrons": "an error in a change of 1.63 eV, against a bar of 0.50 and 1.60 for predicting no change"}}, "known_limit": "Against 12 measured cases on GaN and SiC, ten of this method's conduction edges were within about 0.8 eV, as often high as low. MgO's was about 3 eV too low, and that of an oxide of Al and Ti 1.5 eV too high. So a change in the barrier for electrons between insulators was no better than predicting none.", "caveats": ["By our own rule, a cell is partly crystallised if its cations' strongest Bragg peak is over half a perfect crystal's. Glassy ones have 0.15 to 0.4 of it, and some lie between.", "The hybrid's gaps of these glasses can miss those of real films by about 2 eV either way. Silica's is 9.9 eV against a measured 8.9 (Afanas'ev and Stesmans, 2000), and MgO's barriers on GaN are 2.3 eV for holes and 0.1 for electrons, against a measured 1.2 and 2.8 (Supardan and colleagues, 2019)."], "against_photoemission": "This very pair wasn't compared. In the check's Ta₂O₅ on GaN, the insulator's conduction edge over the channel's valence edge is 0.78 eV above one group's measured value, and the barrier for holes is 0.44 eV above one group's measured value. This design may miss by another amount.", "quench_ps": 13.8, "partly_crystallised": false, "strongest_bragg_peak_of_the_cations": 0.314, "barriers_ev": {"electrons": 1.76, "holes": 0.845}, "r2scan_gap_at_one_k_point_ev": 2.36, "largest_force_left_ev_angstrom": 0.111, "structure_from_learned_potential": {"lattice_angstrom": [[9.567, 5.524, 0.0], [-9.567, 5.524, 0.0], [0.0, 0.0, 46.769]], "sites_fractional": [["Ga", 0.0014, 0.4992, 0.5987], ["Ga", 0.169, 0.8328, 0.5979], ["Ga", 0.0, 0.0005, 0.5926], ["Ga", 0.1662, 0.3346, 0.6024], ["Ga", 0.334, 0.6667, 0.6015], ["Ga", 0.3347, 0.1672, 0.5946], ["Ga", 0.4978, 0.4964, 0.6024], ["Ga", 0.6645, 0.8303, 0.6028], ["Ga", 0.4999, 0.9994, 0.5992], ["Ga", 0.6692, 0.3362, 0.5994], ["Ga", 0.8346, 0.662, 0.5995], ["Ga", 0.8262, 0.1661, 0.6019], ["N", 0.168, 0.6656, 0.5857], ["N", 0.3349, 0.9986, 0.584], ["N", 0.1645, 0.1693, 0.585], ["N", 0.3337, 0.4992, 0.5872], ["N", 0.5018, 0.833, 0.5869], ["N", 0.5038, 0.3371, 0.5855], ["N", 0.6669, 0.6648, 0.5877], ["N", 0.8305, 0.9988, 0.5877], ["N", 0.6635, 0.1671, 0.5856], ["N", 0.8362, 0.4999, 0.5848], ["N", 0.9988, 0.832, 0.5859], ["N", 0.9972, 0.3285, 0.5873], ["Ga", 0.1674, 0.666, 0.5443], ["Ga", 0.3343, 0.9993, 0.5432], ["Ga", 0.1672, 0.1691, 0.5431], ["Ga", 0.3338, 0.5001, 0.5454], ["Ga", 0.4999, 0.8328, 0.545], ["Ga", 0.5023, 0.3358, 0.5441], ["Ga", 0.666, 0.6661, 0.5455], ["Ga", 0.8302, 0.9997, 0.5445], ["Ga", 0.6661, 0.1669, 0.5444], ["Ga", 0.8337, 0.4997, 0.5439], ["Ga", 0.9996, 0.8314, 0.5435], ["Ga", 0.9997, 0.3321, 0.5452], ["N", 0.0, 0.5, 0.5307], ["N", 0.1667, 0.8333, 0.5307], ["N", 0.0, 0.0, 0.5307], ["N", 0.1667, 0.3333, 0.5307], ["N", 0.3333, 0.6667, 0.5307], ["N", 0.3333, 0.1667, 0.5307], ["N", 0.5, 0.5, 0.5307], ["N", 0.6667, 0.8333, 0.5307], ["N", 0.5, 0.0, 0.5307], ["N", 0.6667, 0.3333, 0.5307], ["N", 0.8333, 0.6667, 0.5307], ["N", 0.8333, 0.1667, 0.5307], ["Ga", 0.0, 0.5, 0.4889], ["Ga", 0.1667, 0.8333, 0.4889], ["Ga", 0.0, 0.0, 0.4889], ["Ga", 0.1667, 0.3333, 0.4889], ["Ga", 0.3333, 0.6667, 0.4889], ["Ga", 0.3333, 0.1667, 0.4889], ["Ga", 0.5, 0.5, 0.4889], ["Ga", 0.6667, 0.8333, 0.4889], ["Ga", 0.5, 0.0, 0.4889], ["Ga", 0.6667, 0.3333, 0.4889], ["Ga", 0.8333, 0.6667, 0.4889], ["Ga", 0.8333, 0.1667, 0.4889], ["N", 0.1667, 0.6667, 0.4752], ["N", 0.3333, 1.0, 0.4752], ["N", 0.1667, 0.1667, 0.4752], ["N", 0.3333, 0.5, 0.4752], ["N", 0.5, 0.8333, 0.4752], ["N", 0.5, 0.3333, 0.4752], ["N", 0.6667, 0.6667, 0.4752], ["N", 0.8333, 1.0, 0.4752], ["N", 0.6667, 0.1667, 0.4752], ["N", 0.8333, 0.5, 0.4752], ["N", 0.0, 0.8333, 0.4752], ["N", 1.0, 0.3333, 0.4752], ["Ga", 0.1667, 0.6667, 0.4333], ["Ga", 0.3333, 1.0, 0.4333], ["Ga", 0.1667, 0.1667, 0.4333], ["Ga", 0.3333, 0.5, 0.4333], ["Ga", 0.5, 0.8333, 0.4333], ["Ga", 0.5, 0.3333, 0.4333], ["Ga", 0.6667, 0.6667, 0.4333], ["Ga", 0.8333, 1.0, 0.4333], ["Ga", 0.6667, 0.1667, 0.4333], ["Ga", 0.8333, 0.5, 0.4333], ["Ga", 0.0, 0.8333, 0.4333], ["Ga", 1.0, 0.3333, 0.4333], ["N", 0.0, 0.5, 0.4196], ["N", 0.1667, 0.8333, 0.4196], ["N", 0.0, 0.0, 0.4196], ["N", 0.1667, 0.3333, 0.4196], ["N", 0.3333, 0.6667, 0.4196], ["N", 0.3333, 0.1667, 0.4196], ["N", 0.5, 0.5, 0.4196], ["N", 0.6667, 0.8333, 0.4196], ["N", 0.5, 0.0, 0.4196], ["N", 0.6667, 0.3333, 0.4196], ["N", 0.8333, 0.6667, 0.4196], ["N", 0.8333, 0.1667, 0.4196], ["Ga", 0.0, 0.5, 0.3778], ["Ga", 0.1667, 0.8333, 0.3778], ["Ga", 0.0, 0.0, 0.3778], ["Ga", 0.1667, 0.3333, 0.3778], ["Ga", 0.3333, 0.6667, 0.3778], ["Ga", 0.3333, 0.1667, 0.3778], ["Ga", 0.5, 0.5, 0.3778], ["Ga", 0.6667, 0.8333, 0.3778], ["Ga", 0.5, 0.0, 0.3778], ["Ga", 0.6667, 0.3333, 0.3778], ["Ga", 0.8333, 0.6667, 0.3778], ["Ga", 0.8333, 0.1667, 0.3778], ["N", 0.1667, 0.6667, 0.3641], ["N", 0.3333, 1.0, 0.3641], ["N", 0.1667, 0.1667, 0.3641], ["N", 0.3333, 0.5, 0.3641], ["N", 0.5, 0.8333, 0.3641], ["N", 0.5, 0.3333, 0.3641], ["N", 0.6667, 0.6667, 0.3641], ["N", 0.8333, 1.0, 0.3641], ["N", 0.6667, 0.1667, 0.3641], ["N", 0.8333, 0.5, 0.3641], ["N", 0.0, 0.8333, 0.3641], ["N", 1.0, 0.3333, 0.3641], ["H", 0.3333, 1.0, 0.3423], ["H", 0.1667, 0.1667, 0.3423], ["H", 0.3333, 0.5, 0.3423], ["H", 0.5, 0.8333, 0.3423], ["H", 0.6667, 0.6667, 0.3423], ["H", 0.6667, 0.1667, 0.3423], ["H", 0.8333, 0.5, 0.3423], ["H", 0.0, 0.8333, 0.3423], ["H", 1.0, 0.3333, 0.3423], ["Ga", 0.0034, 0.5059, 0.9998], ["Ga", 0.1764, 0.8443, 0.9993], ["Ga", 0.007, 0.0052, 0.0008], ["Ga", 0.1657, 0.3364, 0.0008], ["Ga", 0.3381, 0.6743, 0.9996], ["Ga", 0.3339, 0.1725, 0.0017], ["Ga", 0.504, 0.5004, 0.0001], ["Ga", 0.6665, 0.836, 0.0011], ["Ga", 0.5057, 0.0076, 0.0007], ["Ga", 0.6739, 0.3382, 0.0019], ["Ga", 0.8373, 0.6754, 0.9997], ["Ga", 0.8365, 0.168, 0.9983], ["N", 0.1718, 0.6738, 0.0128], ["N", 0.3394, 0.0077, 0.0139], ["N", 0.1693, 0.1727, 0.0151], ["N", 0.337, 0.5051, 0.0121], ["N", 0.5028, 0.8394, 0.0143], ["N", 0.5035, 0.3348, 0.0144], ["N", 0.6671, 0.6695, 0.0135], ["N", 0.8362, 0.001, 0.0133], ["N", 0.6716, 0.1701, 0.014], ["N", 0.8382, 0.5088, 0.0141], ["N", 0.0079, 0.8388, 0.0139], ["N", 0.0007, 0.3379, 0.0137], ["Ga", 0.1672, 0.6677, 0.055], ["Ga", 0.334, 0.0006, 0.0557], ["Ga", 0.1668, 0.1672, 0.0562], ["Ga", 0.3339, 0.5008, 0.0549], ["Ga", 0.5004, 0.8341, 0.0558], ["Ga", 0.5005, 0.3333, 0.0559], ["Ga", 0.667, 0.667, 0.0554], ["Ga", 0.8339, 0.0006, 0.0552], ["Ga", 0.6677, 0.1669, 0.0556], ["Ga", 0.8345, 0.5017, 0.0555], ["Ga", 0.0013, 0.8339, 0.0554], ["Ga", 0.9995, 0.3336, 0.0553], ["N", 0.0, 0.5, 0.0692], ["N", 0.1667, 0.8333, 0.0692], ["N", 0.0, 0.0, 0.0692], ["N", 0.1667, 0.3333, 0.0692], ["N", 0.3333, 0.6667, 0.0692], ["N", 0.3333, 0.1667, 0.0692], ["N", 0.5, 0.5, 0.0692], ["N", 0.6667, 0.8333, 0.0692], ["N", 0.5, 0.0, 0.0692], ["N", 0.6667, 0.3333, 0.0692], ["N", 0.8333, 0.6667, 0.0692], ["N", 0.8333, 0.1667, 0.0692], ["Ga", 0.0, 0.5, 0.1111], ["Ga", 0.1667, 0.8333, 0.1111], ["Ga", 0.0, 0.0, 0.1111], ["Ga", 0.1667, 0.3333, 0.1111], ["Ga", 0.3333, 0.6667, 0.1111], ["Ga", 0.3333, 0.1667, 0.1111], ["Ga", 0.5, 0.5, 0.1111], ["Ga", 0.6667, 0.8333, 0.1111], ["Ga", 0.5, 0.0, 0.1111], ["Ga", 0.6667, 0.3333, 0.1111], ["Ga", 0.8333, 0.6667, 0.1111], ["Ga", 0.8333, 0.1667, 0.1111], ["N", 0.1667, 0.6667, 0.1248], ["N", 0.3333, 1.0, 0.1248], ["N", 0.1667, 0.1667, 0.1248], ["N", 0.3333, 0.5, 0.1248], ["N", 0.5, 0.8333, 0.1248], ["N", 0.5, 0.3333, 0.1248], ["N", 0.6667, 0.6667, 0.1248], ["N", 0.8333, 1.0, 0.1248], ["N", 0.6667, 0.1667, 0.1248], ["N", 0.8333, 0.5, 0.1248], ["N", 0.0, 0.8333, 0.1248], ["N", 1.0, 0.3333, 0.1248], ["Ga", 0.1667, 0.6667, 0.1666], ["Ga", 0.3333, 1.0, 0.1666], ["Ga", 0.1667, 0.1667, 0.1666], ["Ga", 0.3333, 0.5, 0.1666], ["Ga", 0.5, 0.8333, 0.1666], ["Ga", 0.5, 0.3333, 0.1666], ["Ga", 0.6667, 0.6667, 0.1666], ["Ga", 0.8333, 1.0, 0.1666], ["Ga", 0.6667, 0.1667, 0.1666], ["Ga", 0.8333, 0.5, 0.1666], ["Ga", 0.0, 0.8333, 0.1666], ["Ga", 1.0, 0.3333, 0.1666], ["N", 0.0, 0.5, 0.1803], ["N", 0.1667, 0.8333, 0.1803], ["N", 0.0, 0.0, 0.1803], ["N", 0.1667, 0.3333, 0.1803], ["N", 0.3333, 0.6667, 0.1803], ["N", 0.3333, 0.1667, 0.1803], ["N", 0.5, 0.5, 0.1803], ["N", 0.6667, 0.8333, 0.1803], ["N", 0.5, 0.0, 0.1803], ["N", 0.6667, 0.3333, 0.1803], ["N", 0.8333, 0.6667, 0.1803], ["N", 0.8333, 0.1667, 0.1803], ["Ga", 0.0, 0.5, 0.2221], ["Ga", 0.1667, 0.8333, 0.2221], ["Ga", 0.0, 0.0, 0.2221], ["Ga", 0.1667, 0.3333, 0.2221], ["Ga", 0.3333, 0.6667, 0.2221], ["Ga", 0.3333, 0.1667, 0.2221], ["Ga", 0.5, 0.5, 0.2221], ["Ga", 0.6667, 0.8333, 0.2221], ["Ga", 0.5, 0.0, 0.2221], ["Ga", 0.6667, 0.3333, 0.2221], ["Ga", 0.8333, 0.6667, 0.2221], ["Ga", 0.8333, 0.1667, 0.2221], ["N", 0.1667, 0.6667, 0.2358], ["N", 0.3333, 1.0, 0.2358], ["N", 0.1667, 0.1667, 0.2358], ["N", 0.3333, 0.5, 0.2358], ["N", 0.5, 0.8333, 0.2358], ["N", 0.5, 0.3333, 0.2358], ["N", 0.6667, 0.6667, 0.2358], ["N", 0.8333, 1.0, 0.2358], ["N", 0.6667, 0.1667, 0.2358], ["N", 0.8333, 0.5, 0.2358], ["N", 0.0, 0.8333, 0.2358], ["N", 1.0, 0.3333, 0.2358], ["H", 0.3333, 1.0, 0.2576], ["H", 0.1667, 0.1667, 0.2576], ["H", 0.3333, 0.5, 0.2576], ["H", 0.5, 0.8333, 0.2576], ["H", 0.6667, 0.6667, 0.2576], ["H", 0.6667, 0.1667, 0.2576], ["H", 0.8333, 0.5, 0.2576], ["H", 0.0, 0.8333, 0.2576], ["H", 1.0, 0.3333, 0.2576], ["O", 0.8065, 0.3251, 0.6839], ["O", 0.6498, 0.8406, 0.9603], ["O", 0.1896, 0.0928, 0.8376], ["Y", 0.6757, 0.6486, 0.6641], ["O", 0.6123, 0.5754, 0.8566], ["O", 0.8437, 0.64, 0.6388], ["O", 0.4859, 0.887, 0.8509], ["O", 0.517, 0.2394, 0.8402], ["O", 0.2811, 0.4304, 0.6962], ["O", 0.8906, 0.7341, 0.8501], ["O", 0.5224, 0.4687, 0.9619], ["Ta", 0.8609, 0.4952, 0.663], ["O", 0.6177, 0.0244, 0.6926], ["O", 0.7874, 0.3308, 0.7989], ["Y", 0.0145, 0.6935, 0.9367], ["O", 0.0023, 0.1056, 0.9125], ["Ta", 0.4113, 0.586, 0.7228], ["Ta", 0.6101, 0.414, 0.9354], ["O", 0.321, 0.1621, 0.6328], ["O", 0.5778, 0.0253, 0.7978], ["O", 0.0059, 0.5041, 0.6383], ["O", 0.5009, 0.4804, 0.642], ["Ta", 0.3026, 0.7651, 0.8793], ["O", 0.6111, 0.5471, 0.9074], ["Y", 0.3195, 0.3028, 0.6669], ["Y", 0.4914, 0.8221, 0.671], ["O", 0.2485, 0.1369, 0.733], ["O", 0.8348, 0.6243, 0.7622], ["O", 0.7133, 0.9697, 0.9087], ["Y", 0.4063, 0.5233, 0.8865], ["O", 0.0093, 0.5197, 0.9605], ["O", 0.1706, 0.2211, 0.7837], ["Ta", 0.1968, 0.958, 0.7167], ["O", 0.3536, 0.374, 0.8518], ["O", 0.3506, 0.1124, 0.7859], ["Y", 0.0676, 0.927, 0.8703], ["O", 0.5703, 0.6833, 0.6996], ["O", 0.9136, 0.9968, 0.8619], ["Ta", 0.7326, 0.4186, 0.7728], ["O", 0.0857, 0.6396, 0.7512], ["Ta", 0.6411, 0.9635, 0.8275], ["O", 0.0664, 0.2947, 0.8343], ["Y", 0.8714, 0.3378, 0.9351], ["O", 0.3694, 0.7188, 0.9605], ["O", 0.4023, 0.3748, 0.8025], ["O", 0.2789, 0.6027, 0.8637], ["Ta", 0.319, 0.0162, 0.6571], ["O", 0.0393, 0.5718, 0.8142], ["O", 0.1766, 0.3421, 0.6413], ["Y", 0.1774, 0.5214, 0.6698], ["O", 0.6814, 0.5107, 0.8054], ["O", 0.3108, 0.8204, 0.7977], ["Ta", 0.778, 0.6016, 0.8797], ["O", 0.1547, 0.3137, 0.9616], ["O", 0.2896, 0.332, 0.9122], ["Y", 0.368, 0.0241, 0.8246], ["O", 0.3017, 0.9065, 0.6905], ["O", 0.7885, 0.5693, 0.6932], ["O", 0.1864, 0.8631, 0.6359], ["O", 0.2341, 0.8696, 0.8577], ["Ta", 0.2038, 0.258, 0.8235], ["Ta", 0.1207, 0.7163, 0.7889], ["Ta", 0.5069, 0.8519, 0.9378], ["O", 0.2088, 0.0309, 0.912], ["O", 0.3104, 0.1634, 0.9615], ["O", 0.144, 0.69, 0.902], ["O", 0.3325, 0.6723, 0.6404], ["O", 0.9097, 0.7731, 0.9042], ["O", 0.2028, 0.0661, 0.6804], ["O", 0.8273, 0.4167, 0.7384], ["Ta", 0.3498, 0.0375, 0.9352], ["O", 0.6545, 0.8101, 0.6419], ["Ta", 0.86, 0.0969, 0.885], ["O", 0.4466, 0.7126, 0.753], ["Ta", 0.5318, 0.4074, 0.8326], ["O", 0.7696, 0.1378, 0.639], ["O", 0.5522, 0.315, 0.7599], ["Ta", 0.3448, 0.2536, 0.7646], ["O", 0.9135, 0.2888, 0.8907], ["O", 0.8498, 0.7126, 0.9613], ["O", 0.024, 0.0188, 0.9617], ["O", 0.4042, 0.4353, 0.7446], ["Ta", 0.1708, 0.193, 0.9367], ["Ta", 0.6572, 0.1663, 0.6667], ["O", 0.4835, 0.998, 0.6395], ["O", 0.4933, 0.1842, 0.6741], ["Y", 0.4522, 0.9025, 0.7603], ["Y", 0.8246, 0.7405, 0.8063], ["O", 0.4992, 0.2285, 0.9221], ["O", 0.7852, 0.4597, 0.8609], ["O", 0.2053, 0.876, 0.959], ["O", 0.7009, 0.3534, 0.9626], ["O", 0.0118, 0.8137, 0.7193], ["O", 0.7066, 0.3548, 0.6383], ["O", 0.3283, 0.6779, 0.7007], ["O", 0.769, 0.123, 0.8485], ["O", 0.707, 0.8524, 0.8123], ["Y", 0.844, 0.8861, 0.9365], ["Y", 0.911, 0.3734, 0.8387], ["O", 0.8321, 0.1662, 0.96], ["O", 0.0211, 0.5753, 0.692], ["O", 0.2782, 0.9119, 0.7457], ["O", 0.4973, 0.0069, 0.96], ["O", 0.4062, 0.931, 0.9109], ["Ta", 0.933, 0.6066, 0.726], ["O", 0.8034, 0.4978, 0.9167], ["O", 0.4471, 0.7308, 0.9057], ["O", 0.0475, 0.8296, 0.7971]]}, "structure_after_r2scan": {"lattice_angstrom": [[9.567, 5.524, 0.0], [-9.567, 5.524, 0.0], [0.0, 0.0, 46.769]], "sites_fractional": [["Ga", 0.9993, 0.497, 0.5988], ["Ga", 0.1675, 0.8305, 0.5981], ["Ga", 0.9989, 0.9985, 0.593], ["Ga", 0.1642, 0.3321, 0.6023], ["Ga", 0.3311, 0.6632, 0.6016], ["Ga", 0.3326, 0.1643, 0.5952], ["Ga", 0.4954, 0.4932, 0.6026], ["Ga", 0.6618, 0.8271, 0.603], ["Ga", 0.4978, 0.9964, 0.5991], ["Ga", 0.6673, 0.3327, 0.5993], ["Ga", 0.8322, 0.6589, 0.5999], ["Ga", 0.825, 0.163, 0.6017], ["N", 0.166, 0.6633, 0.5858], ["N", 0.3333, 0.9966, 0.5841], ["N", 0.1633, 0.1671, 0.585], ["N", 0.3322, 0.4968, 0.5872], ["N", 0.4993, 0.8298, 0.587], ["N", 0.5016, 0.3339, 0.5858], ["N", 0.6649, 0.662, 0.5878], ["N", 0.8287, 0.9956, 0.5876], ["N", 0.662, 0.1641, 0.5855], ["N", 0.8342, 0.4973, 0.5849], ["N", 0.9971, 0.8294, 0.5861], ["N", 0.9956, 0.3267, 0.5872], ["Ga", 0.1673, 0.6657, 0.5444], ["Ga", 0.3342, 0.9993, 0.5434], ["Ga", 0.1671, 0.169, 0.5433], ["Ga", 0.3337, 0.4999, 0.5455], ["Ga", 0.4996, 0.8324, 0.5452], ["Ga", 0.5019, 0.3354, 0.5443], ["Ga", 0.6656, 0.6657, 0.5457], ["Ga", 0.83, 0.9993, 0.5446], ["Ga", 0.6658, 0.1666, 0.5444], ["Ga", 0.8336, 0.4995, 0.544], ["Ga", 0.9994, 0.831, 0.5437], ["Ga", 0.9996, 0.3321, 0.5452], ["N", 0.0, 0.5, 0.5307], ["N", 0.1667, 0.8333, 0.5307], ["N", 0.0, 0.0, 0.5307], ["N", 0.1667, 0.3333, 0.5307], ["N", 0.3333, 0.6667, 0.5307], ["N", 0.3333, 0.1667, 0.5307], ["N", 0.5, 0.5, 0.5307], ["N", 0.6667, 0.8333, 0.5307], ["N", 0.5, 0.0, 0.5307], ["N", 0.6667, 0.3333, 0.5307], ["N", 0.8333, 0.6667, 0.5307], ["N", 0.8333, 0.1667, 0.5307], ["Ga", 0.0, 0.5, 0.4889], ["Ga", 0.1667, 0.8333, 0.4889], ["Ga", 0.0, 0.0, 0.4889], ["Ga", 0.1667, 0.3333, 0.4889], ["Ga", 0.3333, 0.6667, 0.4889], ["Ga", 0.3333, 0.1667, 0.4889], ["Ga", 0.5, 0.5, 0.4889], ["Ga", 0.6667, 0.8333, 0.4889], ["Ga", 0.5, 0.0, 0.4889], ["Ga", 0.6667, 0.3333, 0.4889], ["Ga", 0.8333, 0.6667, 0.4889], ["Ga", 0.8333, 0.1667, 0.4889], ["N", 0.1667, 0.6667, 0.4752], ["N", 0.3333, 1.0, 0.4752], ["N", 0.1667, 0.1667, 0.4752], ["N", 0.3333, 0.5, 0.4752], ["N", 0.5, 0.8333, 0.4752], ["N", 0.5, 0.3333, 0.4752], ["N", 0.6667, 0.6667, 0.4752], ["N", 0.8333, 1.0, 0.4752], ["N", 0.6667, 0.1667, 0.4752], ["N", 0.8333, 0.5, 0.4752], ["N", 0.0, 0.8333, 0.4752], ["N", 1.0, 0.3333, 0.4752], ["Ga", 0.1667, 0.6667, 0.4333], ["Ga", 0.3333, 1.0, 0.4333], ["Ga", 0.1667, 0.1667, 0.4333], ["Ga", 0.3333, 0.5, 0.4333], ["Ga", 0.5, 0.8333, 0.4333], ["Ga", 0.5, 0.3333, 0.4333], ["Ga", 0.6667, 0.6667, 0.4333], ["Ga", 0.8333, 1.0, 0.4333], ["Ga", 0.6667, 0.1667, 0.4333], ["Ga", 0.8333, 0.5, 0.4333], ["Ga", 0.0, 0.8333, 0.4333], ["Ga", 1.0, 0.3333, 0.4333], ["N", 0.0, 0.5, 0.4196], ["N", 0.1667, 0.8333, 0.4196], ["N", 0.0, 0.0, 0.4196], ["N", 0.1667, 0.3333, 0.4196], ["N", 0.3333, 0.6667, 0.4196], ["N", 0.3333, 0.1667, 0.4196], ["N", 0.5, 0.5, 0.4196], ["N", 0.6667, 0.8333, 0.4196], ["N", 0.5, 0.0, 0.4196], ["N", 0.6667, 0.3333, 0.4196], ["N", 0.8333, 0.6667, 0.4196], ["N", 0.8333, 0.1667, 0.4196], ["Ga", 0.0, 0.5, 0.3778], ["Ga", 0.1667, 0.8333, 0.3778], ["Ga", 0.0, 0.0, 0.3778], ["Ga", 0.1667, 0.3333, 0.3778], ["Ga", 0.3333, 0.6667, 0.3778], ["Ga", 0.3333, 0.1667, 0.3778], ["Ga", 0.5, 0.5, 0.3778], ["Ga", 0.6667, 0.8333, 0.3778], ["Ga", 0.5, 0.0, 0.3778], ["Ga", 0.6667, 0.3333, 0.3778], ["Ga", 0.8333, 0.6667, 0.3778], ["Ga", 0.8333, 0.1667, 0.3778], ["N", 0.1667, 0.6667, 0.3641], ["N", 0.3333, 1.0, 0.3641], ["N", 0.1667, 0.1667, 0.3641], ["N", 0.3333, 0.5, 0.3641], ["N", 0.5, 0.8333, 0.3641], ["N", 0.5, 0.3333, 0.3641], ["N", 0.6667, 0.6667, 0.3641], ["N", 0.8333, 1.0, 0.3641], ["N", 0.6667, 0.1667, 0.3641], ["N", 0.8333, 0.5, 0.3641], ["N", 0.0, 0.8333, 0.3641], ["N", 1.0, 0.3333, 0.3641], ["H", 0.3333, 1.0, 0.3423], ["H", 0.1667, 0.1667, 0.3423], ["H", 0.3333, 0.5, 0.3423], ["H", 0.5, 0.8333, 0.3423], ["H", 0.6667, 0.6667, 0.3423], ["H", 0.6667, 0.1667, 0.3423], ["H", 0.8333, 0.5, 0.3423], ["H", 0.0, 0.8333, 0.3423], ["H", 1.0, 0.3333, 0.3423], ["Ga", 0.0014, 0.504, 0.9997], ["Ga", 0.174, 0.8419, 0.9994], ["Ga", 0.0045, 0.0031, 0.0008], ["Ga", 0.1639, 0.3345, 0.0009], ["Ga", 0.3366, 0.6727, 0.9995], ["Ga", 0.3317, 0.1703, 0.0016], ["Ga", 0.5023, 0.4989, 0.0002], ["Ga", 0.6647, 0.835, 0.0009], ["Ga", 0.5036, 0.0059, 0.0003], ["Ga", 0.6716, 0.3366, 0.0018], ["Ga", 0.8349, 0.6734, 0.9998], ["Ga", 0.8347, 0.167, 0.9987], ["N", 0.1702, 0.672, 0.0129], ["N", 0.3376, 0.0059, 0.0139], ["N", 0.1675, 0.1708, 0.0151], ["N", 0.3354, 0.5035, 0.0122], ["N", 0.5013, 0.8385, 0.0142], ["N", 0.5015, 0.3329, 0.0144], ["N", 0.6653, 0.6685, 0.0136], ["N", 0.8345, 0.9999, 0.0135], ["N", 0.6693, 0.1687, 0.0141], ["N", 0.8362, 0.507, 0.0141], ["N", 0.0061, 0.8371, 0.0139], ["N", 0.9995, 0.3367, 0.0138], ["Ga", 0.1669, 0.6674, 0.0549], ["Ga", 0.3338, 0.0004, 0.0556], ["Ga", 0.1665, 0.167, 0.0561], ["Ga", 0.3337, 0.5006, 0.0549], ["Ga", 0.5002, 0.8342, 0.0557], ["Ga", 0.5002, 0.333, 0.0559], ["Ga", 0.6668, 0.667, 0.0554], ["Ga", 0.8336, 0.0004, 0.0552], ["Ga", 0.6672, 0.1666, 0.0555], ["Ga", 0.8343, 0.5015, 0.0555], ["Ga", 0.001, 0.8337, 0.0553], ["Ga", 0.9994, 0.3336, 0.0553], ["N", 0.0, 0.5, 0.0692], ["N", 0.1667, 0.8333, 0.0692], ["N", 0.0, 0.0, 0.0692], ["N", 0.1667, 0.3333, 0.0692], ["N", 0.3333, 0.6667, 0.0692], ["N", 0.3333, 0.1667, 0.0692], ["N", 0.5, 0.5, 0.0692], ["N", 0.6667, 0.8333, 0.0692], ["N", 0.5, 0.0, 0.0692], ["N", 0.6667, 0.3333, 0.0692], ["N", 0.8333, 0.6667, 0.0692], ["N", 0.8333, 0.1667, 0.0692], ["Ga", 0.0, 0.5, 0.1111], ["Ga", 0.1667, 0.8333, 0.1111], ["Ga", 0.0, 0.0, 0.1111], ["Ga", 0.1667, 0.3333, 0.1111], ["Ga", 0.3333, 0.6667, 0.1111], ["Ga", 0.3333, 0.1667, 0.1111], ["Ga", 0.5, 0.5, 0.1111], ["Ga", 0.6667, 0.8333, 0.1111], ["Ga", 0.5, 0.0, 0.1111], ["Ga", 0.6667, 0.3333, 0.1111], ["Ga", 0.8333, 0.6667, 0.1111], ["Ga", 0.8333, 0.1667, 0.1111], ["N", 0.1667, 0.6667, 0.1248], ["N", 0.3333, 1.0, 0.1248], ["N", 0.1667, 0.1667, 0.1248], ["N", 0.3333, 0.5, 0.1248], ["N", 0.5, 0.8333, 0.1248], ["N", 0.5, 0.3333, 0.1248], ["N", 0.6667, 0.6667, 0.1248], ["N", 0.8333, 1.0, 0.1248], ["N", 0.6667, 0.1667, 0.1248], ["N", 0.8333, 0.5, 0.1248], ["N", 0.0, 0.8333, 0.1248], ["N", 1.0, 0.3333, 0.1248], ["Ga", 0.1667, 0.6667, 0.1666], ["Ga", 0.3333, 1.0, 0.1666], ["Ga", 0.1667, 0.1667, 0.1666], ["Ga", 0.3333, 0.5, 0.1666], ["Ga", 0.5, 0.8333, 0.1666], ["Ga", 0.5, 0.3333, 0.1666], ["Ga", 0.6667, 0.6667, 0.1666], ["Ga", 0.8333, 1.0, 0.1666], ["Ga", 0.6667, 0.1667, 0.1666], ["Ga", 0.8333, 0.5, 0.1666], ["Ga", 0.0, 0.8333, 0.1666], ["Ga", 1.0, 0.3333, 0.1666], ["N", 0.0, 0.5, 0.1803], ["N", 0.1667, 0.8333, 0.1803], ["N", 0.0, 0.0, 0.1803], ["N", 0.1667, 0.3333, 0.1803], ["N", 0.3333, 0.6667, 0.1803], ["N", 0.3333, 0.1667, 0.1803], ["N", 0.5, 0.5, 0.1803], ["N", 0.6667, 0.8333, 0.1803], ["N", 0.5, 0.0, 0.1803], ["N", 0.6667, 0.3333, 0.1803], ["N", 0.8333, 0.6667, 0.1803], ["N", 0.8333, 0.1667, 0.1803], ["Ga", 0.0, 0.5, 0.2221], ["Ga", 0.1667, 0.8333, 0.2221], ["Ga", 0.0, 0.0, 0.2221], ["Ga", 0.1667, 0.3333, 0.2221], ["Ga", 0.3333, 0.6667, 0.2221], ["Ga", 0.3333, 0.1667, 0.2221], ["Ga", 0.5, 0.5, 0.2221], ["Ga", 0.6667, 0.8333, 0.2221], ["Ga", 0.5, 0.0, 0.2221], ["Ga", 0.6667, 0.3333, 0.2221], ["Ga", 0.8333, 0.6667, 0.2221], ["Ga", 0.8333, 0.1667, 0.2221], ["N", 0.1667, 0.6667, 0.2358], ["N", 0.3333, 1.0, 0.2358], ["N", 0.1667, 0.1667, 0.2358], ["N", 0.3333, 0.5, 0.2358], ["N", 0.5, 0.8333, 0.2358], ["N", 0.5, 0.3333, 0.2358], ["N", 0.6667, 0.6667, 0.2358], ["N", 0.8333, 1.0, 0.2358], ["N", 0.6667, 0.1667, 0.2358], ["N", 0.8333, 0.5, 0.2358], ["N", 0.0, 0.8333, 0.2358], ["N", 1.0, 0.3333, 0.2358], ["H", 0.3333, 1.0, 0.2576], ["H", 0.1667, 0.1667, 0.2576], ["H", 0.3333, 0.5, 0.2576], ["H", 0.5, 0.8333, 0.2576], ["H", 0.6667, 0.6667, 0.2576], ["H", 0.6667, 0.1667, 0.2576], ["H", 0.8333, 0.5, 0.2576], ["H", 0.0, 0.8333, 0.2576], ["H", 1.0, 0.3333, 0.2576], ["O", 0.8009, 0.3151, 0.6836], ["O", 0.6471, 0.8384, 0.9604], ["O", 0.1755, 0.0784, 0.8377], ["Y", 0.6696, 0.6428, 0.6645], ["O", 0.5999, 0.5614, 0.8569], ["O", 0.8353, 0.6322, 0.639], ["O", 0.4741, 0.8734, 0.8518], ["O", 0.5026, 0.2197, 0.8409], ["O", 0.2664, 0.4162, 0.6967], ["O", 0.8782, 0.7186, 0.85], ["O", 0.5163, 0.4627, 0.9622], ["Ta", 0.8528, 0.4858, 0.6629], ["O", 0.6145, 0.0131, 0.6917], ["O", 0.7708, 0.309, 0.799], ["Y", 0.0081, 0.6879, 0.9366], ["O", 0.9916, 0.1047, 0.9134], ["Ta", 0.3994, 0.5705, 0.7228], ["Ta", 0.6012, 0.4059, 0.9355], ["O", 0.3122, 0.1537, 0.6332], ["O", 0.5597, 0.0054, 0.7982], ["O", 0.0004, 0.4992, 0.6383], ["O", 0.4947, 0.4745, 0.6423], ["Ta", 0.2933, 0.7533, 0.8796], ["O", 0.6029, 0.54, 0.9078], ["Y", 0.3118, 0.2955, 0.667], ["Y", 0.4803, 0.8105, 0.6711], ["O", 0.2318, 0.1203, 0.734], ["O", 0.8238, 0.6081, 0.7626], ["O", 0.7008, 0.9615, 0.9092], ["Y", 0.3975, 0.5137, 0.8865], ["O", 0.0017, 0.5144, 0.9605], ["O", 0.1611, 0.2138, 0.7843], ["Ta", 0.1858, 0.9449, 0.7169], ["O", 0.3444, 0.3586, 0.8529], ["O", 0.3344, 0.0962, 0.7861], ["Y", 0.0553, 0.91, 0.8696], ["O", 0.5604, 0.6683, 0.7003], ["O", 0.9008, 0.9811, 0.8639], ["Ta", 0.7189, 0.3996, 0.773], ["O", 0.0737, 0.6232, 0.751], ["Ta", 0.6271, 0.9466, 0.8279], ["O", 0.0563, 0.2813, 0.8357], ["Y", 0.866, 0.3326, 0.9348], ["O", 0.3671, 0.7138, 0.9607], ["O", 0.3928, 0.3594, 0.8035], ["O", 0.2687, 0.5907, 0.8641], ["Ta", 0.3158, 0.01, 0.6577], ["O", 0.0193, 0.554, 0.8141], ["O", 0.1709, 0.3354, 0.6411], ["Y", 0.167, 0.5097, 0.6701], ["O", 0.6696, 0.492, 0.8056], ["O", 0.2919, 0.8005, 0.7979], ["Ta", 0.7659, 0.588, 0.8797], ["O", 0.1487, 0.3067, 0.9621], ["O", 0.2826, 0.3249, 0.9128], ["Y", 0.3553, 0.0074, 0.8242], ["O", 0.2955, 0.8978, 0.6907], ["O", 0.7789, 0.5574, 0.6933], ["O", 0.1838, 0.8563, 0.6362], ["O", 0.2232, 0.8562, 0.8579], ["Ta", 0.1944, 0.246, 0.8244], ["Ta", 0.1021, 0.6983, 0.7889], ["Ta", 0.5025, 0.8478, 0.9375], ["O", 0.196, 0.0213, 0.9124], ["O", 0.3024, 0.1549, 0.9617], ["O", 0.1351, 0.6782, 0.9025], ["O", 0.3236, 0.6617, 0.6405], ["O", 0.9001, 0.7616, 0.9041], ["O", 0.1989, 0.0584, 0.681], ["O", 0.814, 0.4012, 0.7385], ["Ta", 0.3397, 0.0295, 0.935], ["O", 0.6456, 0.8018, 0.642], ["Ta", 0.8478, 0.0867, 0.8852], ["O", 0.4289, 0.6911, 0.7538], ["Ta", 0.5222, 0.3899, 0.8335], ["O", 0.7698, 0.1319, 0.6387], ["O", 0.5386, 0.2972, 0.7604], ["Ta", 0.3308, 0.2388, 0.7652], ["O", 0.8984, 0.2786, 0.89], ["O", 0.8433, 0.7069, 0.9614], ["O", 0.0159, 0.0108, 0.9617], ["O", 0.3949, 0.4205, 0.7444], ["Ta", 0.1612, 0.1851, 0.9368], ["Ta", 0.6538, 0.1553, 0.6662], ["O", 0.4802, 0.9912, 0.6393], ["O", 0.4902, 0.1743, 0.6741], ["Y", 0.4352, 0.8806, 0.7609], ["Y", 0.8088, 0.7221, 0.806], ["O", 0.4896, 0.2197, 0.9223], ["O", 0.7653, 0.4424, 0.8606], ["O", 0.1988, 0.8685, 0.9593], ["O", 0.6945, 0.3485, 0.9625], ["O", 0.0015, 0.7995, 0.7195], ["O", 0.6997, 0.3452, 0.6382], ["O", 0.3195, 0.6665, 0.7007], ["O", 0.7579, 0.1075, 0.8482], ["O", 0.6899, 0.8323, 0.8134], ["Y", 0.8372, 0.8777, 0.9361], ["Y", 0.8955, 0.3557, 0.8388], ["O", 0.8274, 0.1654, 0.9605], ["O", 0.0103, 0.5628, 0.6923], ["O", 0.2651, 0.8971, 0.746], ["O", 0.4907, 0.0015, 0.9598], ["O", 0.3957, 0.9214, 0.9112], ["Ta", 0.9202, 0.5916, 0.7263], ["O", 0.794, 0.4889, 0.9165], ["O", 0.4384, 0.7227, 0.9058], ["O", 0.0325, 0.814, 0.7978]]}, "definitions": "The barrier for holes is the channel's valence edge less the insulator's, and that for electrons is the insulator's conduction edge less the channel's. By our own rule, the glass's valence edge passes over one filled level for every 20 anions, which in oxides usually puts it 0.2 to 0.7 eV under the highest, and with nitrogen can put it further. Its conduction edge passes over up to as many empty levels that are spread over fewer than ten atoms.", "run_times": ["r²SCAN and HSE06 on the channel's crystal (4 atoms): 11 s on 16 vCPUs (Intel Xeon).", "melt, quench and vibrations of the glass with PET-MAD, 6 runs (99 atoms): 1,060 to 2,200 s each on 4 vCPUs (AMD EPYC, Intel Xeon).", "r²SCAN relaxation of the glass in the DFT code, 6 runs (99 atoms): 220 to 513 s each on 16 vCPUs (AMD EPYC, Intel Xeon).", "levels of the glass in the DFT code, once with HSE06 and twice with dielectric-dependent PBE0, 6 runs (99 atoms): 176 to 459 s each on 16 vCPUs (AMD EPYC, Intel Xeon).", "melt and quench of the insulator on the channel with PET-MAD, 10 runs (276 atoms): 1,304 to 1,687 s each on 16 vCPUs (AMD EPYC).", "r²SCAN relaxation of the stack in the DFT code, 10 runs (366 atoms): 372 to 1,172 s each on 16 vCPUs (AMD EPYC, Intel Xeon)."]}